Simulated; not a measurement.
{"formula": "TiSe2", "space_group": "P-3m1", "property": "the elastic constants, and the bulk, shear and Young's moduli, in a hybrid", "method": {"name": "small strains in a hybrid, starting from the crystal as relaxed in r²SCANh", "program": "dft", "run_in": "r²SCANh", "as_run": ["The DFT code strained the relaxed crystal in r²SCANh. Its stresses are corrected for a coarse k-mesh by runs of r²SCAN. r²SCAN has next to no gap there, so that correction is rough. With unscreened exchange a metal's shear constants may be further off."], "by_quantity": ["bulk modulus: r²SCANh, Hill's mean"], "in_general": "The crystal is strained slightly along each independent direction, in the hybrid that relaxed it and its own magnetic order. Each cell's atoms are relaxed on a coarse k-mesh, and r²SCAN's change of stress on a fine one corrects for that, except in a magnetic or correlated insulator, or where a strain nearly closes r²SCAN's gap. The moduli are Hill's means at 0 K. The DFT code relaxes the crystal and each strained cell's atoms, and gives the stresses. Our own scripts combine them and fit the constants.", "caveats": ["Those differ slightly, which adds to the error of any difference between the runs, and can by itself fail a check."]}, "caution": "Some of these results are doubtful; see the notes after them.", "values": {"bulk_modulus_in_GPa": 27, "shear_modulus_in_GPa": 19, "Young's_modulus_in_GPa": 46}, "structure": {"cell": {"a": 3.567, "c": 6.325}, "sites": [["Ti", "1a", 0, 0, 0], ["Se", "2d", "1/3", "2/3", 0.238]], "relaxed_in": "r²SCANh", "starting_structure": "a measured one from the Crystallography Open Database"}, "notes_on_the_results": {"notes": ["The DFT code strained the relaxed crystal in r²SCANh. Its stresses are corrected for a coarse k-mesh by runs of r²SCAN. r²SCAN has next to no gap there, so that correction is rough. With unscreened exchange a metal's shear constants may be further off.", "Elastic constants in GPa (atoms relaxed under strains of about 2%, x along a and y in the plane of a and b): C₁₁ = 111, C₁₂ = 24.5, C₁₃ = 5.2, C₃₃ = 22.7, C₄₄ = 7.1, C₁₄ = −1.9.", "A polycrystal, by Hill's mean: bulk modulus 26.9 GPa, shear modulus 19.0 GPa, Young's modulus 46.1 GPa, Poisson's ratio 0.21. The crystal is so anisotropic that the mean is only a rough guide, since Reuss's and Voigt's bounds put the bulk modulus between 18.9 and 35.0 GPa and the shear modulus between 12.5 and 25.5 GPa.", "With 576 k-points on the coarse mesh in place of 375, the bulk and shear moduli are 27.2 and 19.8 GPa, and single strains' stiffnesses move by up to 7%.", "Held at the hybrid's lattice and not its own, and with its atoms relaxed, r²SCAN gives a bulk modulus of 26.4 GPa and a shear modulus of 18.7 GPa."], "on_the_method": {"caveats": ["With 576 k-points on the coarse mesh in place of 375, the bulk and shear moduli are 27.2 and 19.8 GPa, and single strains' stiffnesses move by up to 7%."]}}, "run_times": {"this_calculation": ["r²SCAN relaxation in a fixed cell for the elastic constants, 5 runs (3 atoms, 5,292 k-points): from 28 s (3 steps) to 69 s (4 steps) on 16 vCPUs, summing to 4.5 min.", "r²SCANh relaxation in a fixed cell for the elastic constants, 2 runs (3 atoms, 375 k-points): 20 s (2 steps) and 42 s (3 steps) on 16 vCPUs (Intel Xeon).", "r²SCANh relaxation in a fixed cell for the elastic constants, 2 runs (3 atoms, 375 k-points): 2.9 min (3 steps) and 4.0 min (4 steps) on 16 vCPUs.", "r²SCAN single point for the elastic constants, 8 runs (3 atoms): from 6 s (375 k-points) to 8 s (576 k-points) on 4 vCPUs, summing to 55 s.", "r²SCAN single point for the elastic constants, 4 runs (3 atoms, 5,292 k-points): 14 to 24 s each on 16 vCPUs (Intel Xeon), summing to 73 s.", "r²SCANh single point for the elastic constants (3 atoms, 576 k-points): 24 s on 16 vCPUs (Intel Xeon).", "r²SCANh single point for the elastic constants, 3 runs (3 atoms, 576 k-points): 1.7 to 2.3 min each on 16 vCPUs, summing to 5.8 min.", "Together these used 5.4 vCPU-hours."]}}